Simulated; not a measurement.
{"formula": "Bi4MnFe3O12", "space_group": "P1", "property": "orbital make-up of the electronic states", "method": {"name": "r²SCAN+U (U = 1.7 eV on Mn and 2.5 eV on Fe), with Löwdin's projections of the states", "program": "our DFT code", "known_error": "In our tests on eleven compounds of Cr to Ni, VASP's U, which acts on other orbitals than our DFT code's, gave the d states 1 to 9 points more of the valence edge, in one made the lowest empty state another band's, and moved the d states' centre up by up to 0.4 eV and the anion's p down by up to 0.6 in the five where those were compared, while another choice of orbitals often changes a share by 10 to 60% of itself."}, "notes": ["Our DFT code projects the states on free atoms' orbitals, made orthogonal by Löwdin's method, and our own script averages over energy, so counts and shares are approximate.", "A shell's centre is the mean energy of the middle 80% of its filled states, over all its element's atoms, and its marks are the means around their 10% and 90% points. Its count includes its share of the bonds, so a formally empty shell has one too.", "What a shell has below the lowest energy that is counted, as in the 2s bands of N, O and F, is left out, so its count can be short.", "Energies are from the valence-band top, and states are counted down to −12 eV, or −17 for Bi 6s. A shell may have gaps between its marks, so its centre is a mean and needn't be a level. Weight in a distant band can pull a mark far out, and the centre too.", "The U lowers the filled states of the shell that it acts on and raises the empty ones, so these figures depend on its size.", "The shares of the highest filled and the lowest empty state are means over any states that are degenerate with them. Those within 0.3 eV can differ, since a flatter band nearby can outweigh that state.", "The rest of the states lies in shells that aren't named, such as most elements' outer s, or in no orbital, as between the atoms. Most metals' empty p shells aren't projected on, so their neighbours' counts and shares take in part of that weight.", "These states are calculated without spin–orbit coupling, which would split Bi 6p.", "The remaining notes are on the crystal's structure and ground state.", "In our tests on oxides, the gap in r²SCAN with a U missed measured ones by 0.5 eV on average, and was about as often too wide as too narrow.", "r²SCAN+U can choose the wrong magnetic order, or give one to a crystal that really has none."], "caution": "The crystal's structure or ground state is in some doubt; see the notes after the results.", "structure": {"cell": {"a": 5.581, "b": 5.659, "c": 9.569, "alpha": 88.4, "beta": 73.52, "gamma": 60.9}, "sites": [["Bi", "1a", 0, 0, 0], ["Bi", "1a", -0.0013, 0.5124, 0.5019], ["Bi", "1a", 0.493, 0.2612, 0.7545], ["Bi", "1a", 0.5125, 0.7364, 0.2539], ["Mn", "1a", 0.8534, 0.0782, 0.3575], ["Fe", "1a", 0.3383, 0.323, 0.1134], ["Fe", "1a", 0.3346, 0.8403, 0.6125], ["Fe", "1a", 0.8312, 0.5876, 0.8629], ["O", "1a", 0.1218, 0.1301, 0.1957], ["O", "1a", 0.1501, -0.006, 0.4564], ["O", "1a", 0.1334, 0.6456, 0.7004], ["O", "1a", 0.1419, 0.1674, 0.7569], ["O", "1a", 0.144, 0.4839, 0.9661], ["O", "1a", 0.1613, 0.6285, 0.2645], ["O", "1a", 0.635, 0.4996, 0.4475], ["O", "1a", 0.6292, 0.6253, 0.7205], ["O", "1a", 0.6328, 0.9674, 0.9528], ["O", "1a", 0.6514, 0.0895, 0.2212], ["O", "1a", 0.6609, 0.9516, 0.5115], ["O", "1a", 0.6519, 0.4238, 0.0093]], "relaxed_in": "r²SCAN+U (U = 1.7 eV on Mn and 2.5 eV on Fe)", "starting_structure": "a calculated one from the Materials Project"}, "values": {"filled_shells": {"Bi 6s": {"electrons_per_atom": 1.8, "centre_eV": -8.78, "lower_mark_eV": -10.3, "upper_mark_eV": -1.4}, "Bi 6p": {"electrons_per_atom": 1.3, "centre_eV": -4.02, "lower_mark_eV": -6.1, "upper_mark_eV": -1.9}, "Mn 3d": {"electrons_per_atom": 4.9, "centre_eV": -3.52, "lower_mark_eV": -5.6, "upper_mark_eV": -0.8}, "Fe 3d": {"electrons_per_atom": 5.7, "centre_eV": -5.95, "lower_mark_eV": -7.1, "upper_mark_eV": -2.0}, "O 2p": {"electrons_per_atom": 5.1, "centre_eV": -3.11, "lower_mark_eV": -6.0, "upper_mark_eV": -1.0}}, "shares_within_0.3_eV_of_the_valence_band_top_percent": {"O 2p": 52, "Mn 3d": 34, "Fe 3d": 7, "Bi 6s": 2, "Bi 6p": 1, "the rest": 4}, "shares_within_0.3_eV_of_the_conduction_band_bottom_percent": {"Mn 3d": 41, "Fe 3d": 27, "O 2p": 23, "Bi 6p": 2, "the rest": 6}, "shares_of_the_highest_filled_state_percent": {"O 2p": 59, "Mn 3d": 30, "Fe 3d": 4, "Bi 6s": 3, "Bi 6p": 1, "the rest": 4}, "shares_of_the_lowest_empty_state_percent": {"Mn 3d": 39, "Fe 3d": 35, "O 2p": 19, "Bi 6p": 2, "the rest": 6}, "other_spins_edge_below_the_valence_band_top_eV": 0.44, "other_spins_edge_above_the_conduction_band_bottom_eV": 0.75, "top_and_bottom_have_opposite_spins": false}, "ground_state": {"method": "r²SCAN+U", "program": "our DFT code", "energy_above_hull_meV_per_atom": 17, "magnetic_order": "ferrimagnetic"}, "notes_on_the_results": {"notes": ["The remaining notes are on the crystal's structure and ground state.", "The electrons with a U may settle in several states, and this is the lowest that a search found in this cell."]}, "run_times": {"this_property": ["Our DFT code, r²SCAN+U single point with density of states (20 atoms, 90 k-points, 864-point k-mesh for the density of states, spin-polarised): 7.2 min on 16 vCPUs (AMD EPYC)."]}}